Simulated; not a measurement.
{"formula": "UReC2", "space_group": "Pnma", "property": "electric field gradients and quadrupole couplings", "method": {"name": "r²SCAN", "program": "dft", "known_error": "In our tests on 74 crystals, none a known magnet or with a U, 83 quadrupole couplings lay typically 10% from the measured ones, but small ones can be far off, and in four salts with nearly degenerate d orbitals Fe's Mössbauer splittings were mostly 1.6 to 3 times too large."}, "notes": ["The gradients are for atoms at rest. Vzz is the tensor's principal value of largest size. A coupling is the size of eQVzz/h, for the isotope's tabulated quadrupole moment Q (Stone, IAEA, INDC(NDS)-0833, 2021). A site's number counts its element's sites in the structure's order. The gradients are calculated with harder PAW data than usual, which can change the gradients at elements other than Re by about a tenth.", "Spin–orbit coupling is left out, which can move the gradients at and beside U and Re. In our tests it moved some heavy elements' by next to nothing, and Bi's in Bi₂Se₃ by over half.", "The gradients are those of the magnetic state, whose order, uneven filling of the orbitals or slight distortion can give a site a gradient or an asymmetry that the structure's symmetry forbids. Where it makes a site's atoms differ, the largest is given. An NQR line leaves out the hyperfine field of that order, which would split it.", "The remaining notes are on the crystal's structure and ground state.", "A partly filled 5f shell has several states in r²SCAN, and a calculation can end in one that is up to 0.1 eV per atom above the lowest, with another gap and another ranking of the magnetic orders. In our tests, r²SCAN's volumes for metals with moments on uranium ran from 4% too small to 7% too large. In our tests against measurement, r²SCAN bound uranium's carbides too weakly, by 0.05 to 0.3 eV per atom, and most where they have least carbon.", "DFT can miss strong correlation in the 5f bands of uranium, so the real states at the Fermi level may be quite different.", "r²SCAN can give a metal moments that are too large, or that the real one lacks, and can choose the wrong order."], "caution": "Some of these results are doubtful; see the notes after them.", "values": {"sites": {"U": {"Vzz_1e21_V_per_m2": null}, "Re": {"Vzz_1e21_V_per_m2": 22.9, "asymmetry": 0.61, "Vzz_axis": "along b", "isotope": "187Re", "quadrupole_coupling_size_MHz": 1073, "highest_NQR_line_MHz": 303}, "C1": {"Vzz_1e21_V_per_m2": 0.66, "asymmetry": 0.1}, "C2": {"Vzz_1e21_V_per_m2": -0.51, "asymmetry": 0.27}}}, "structure": {"cell": {"a": 5.629, "b": 3.189, "c": 10.992}, "sites": [["U", "4c", 0.0812, 0.25, 0.1411], ["Re", "4c", 0.4244, 0.25, 0.8957], ["C", "4c", 0.164, 0.25, 0.7571], ["C", "4c", 0.2411, 0.25, 0.4922]], "relaxed_in": "r²SCAN", "starting_structure": "a calculated one from the Materials Project"}, "ground_state": {"method": "r²SCAN", "program": "dft", "energy_above_hull_meV_per_atom": 0, "magnetic_order": "ferromagnetic"}, "notes_on_the_results": {"notes": ["In 10²¹ V/m², Vzz comes out as −4.11 (asymmetry 0.01) at U. That isn't given as a value, since the f shell may be partly filled, and this calculation can't be relied on for which of its orbitals are filled.", "By Löwdin's projections, Re's d orbitals hold 5.58 electrons, and dxy + dx²−y² − (dxz + dyz)/2 − dz² is −0.06, with z along the axis of Vzz. These counts move charge from anions to cations, so they compare only between sites with like neighbours, and to about 0.03 electron. A positive imbalance makes Vzz more positive, but uneven p orbitals, which aren't counted, often outweigh it.", "At C1 and C2, a coarser mesh of k-points may change the gradient by up to a quarter, or by 0.04 × 10²¹ V/m² where it is small.", "The remaining notes are on the crystal's structure and ground state.", "The ground state's moments on uranium are the spins alone, without the orbital moments that spin–orbit coupling brings. The real moments on uranium, and their order, may be quite different, and in many such metals they vanish."]}, "run_times": {"this_property": ["r²SCAN single point with electric field gradients, 2 runs (16 atoms, spin-polarised, 800 eV cutoff): 2.8 min (462 k-points) and 6.2 min (896 k-points) on 16 vCPUs (AMD EPYC).", "r²SCAN single point (16 atoms, 462 k-points, spin-polarised): 80 s on 16 vCPUs (AMD EPYC).", "Together these used 2.8 vCPU-hours."]}}